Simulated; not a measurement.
{"formula": "LaCo9Si4", "space_group": "I4/mcm", "property": "plasma frequency and Fermi velocity", "method": {"name": "r²SCAN", "program": "The DFT code and BoltzTraP2 26.3.1", "known_error": "In our tests on 28 metals, its plasma frequencies missed the measured ones by 13% in the median and were mostly too high, most of all in the magnets Fe and FeSn, at 1.7 and 2.6 times the measured."}, "notes": ["BoltzTraP2 interpolated the bands from 2691 irreducible k-points. The sums over the Fermi surface are at 300 K, without spin–orbit coupling. The plasma frequency is Drude's, unscreened. All electrons are taken to have one mean free path λ, which isn't calculated. Correlations that make electrons heavier are left out.", "These are the figures of the magnetic order that is given, and can change much with that order.", "The remaining notes are on the crystal's structure and ground state.", "r²SCAN can give a metal moments that are too large, or that the real one lacks, and can choose the wrong order."], "structure": {"cell": {"a": 7.725, "c": 11.616}, "sites": [["La", "4a", 0, 0, 0.25], ["Co", "4d", 0, 0.5, 0], ["Co", "16k", 0.0676, 0.1972, 0], ["Co", "16l", 0.1272, 0.6272, 0.3201], ["Si", "16l", 0.1674, 0.6674, 0.1236]], "relaxed_in": "r²SCAN", "starting_structure": "a calculated one from the Materials Project"}, "values": {"plasma_frequency_eV": 2.25, "rms_fermi_velocity_1e5_m_per_s": 2.53, "resistivity_times_mean_free_path_1e-16_ohm_m2": 28.4, "lowest_plasma_frequency_eV": 2.21, "highest_plasma_frequency_eV": 2.34, "resistivity_times_mean_free_path_along_best_axis_1e-16_ohm_m2": 26.2, "resistivity_times_mean_free_path_along_worst_axis_1e-16_ohm_m2": 29.7, "spin_polarisation_of_current_percent": 95}, "ground_state": {"method": "r²SCAN", "program": "dft", "energy_above_hull_meV_per_atom": 0, "magnetic_order": "ferromagnetic"}, "notes_on_the_results": {"notes": ["The plasma frequency is 2.21 eV in the ab plane and 2.34 along c, with a root mean square of 2.25.", "The resistivity times λ is 29.7 × 10⁻¹⁶ Ω m² in the ab plane and 26.2 along c, with a harmonic mean of 28.4.", "The mean plasma frequency is 2.22 eV for the majority spin and 0.36 eV for the minority spin, which add in squares. In these sums the two spins have 0.28 and 0.09 states per eV and atom, with root-mean-square velocities of 2.88 and 0.82 × 10⁵ m/s. With one relaxation time, the current's spin polarisation is 95%, in favour of the majority spin."]}, "run_times": {"this_property": ["r²SCAN single point with band energies, 33 runs (28 atoms, 245 k-points, spin-polarised): from 50 s (bands at 27 k-points) to 2.9 min (bands at 203 k-points) on 16 vCPUs (AMD EPYC), summing to 58 min.", "BoltzTraP2, band interpolation and Boltzmann transport, 6 runs (28 atoms, 27 bands): from 7 s (27 irreducible k-points) to 88 s (2,691 irreducible k-points) on 4 vCPUs, summing to 2.3 min.", "Together these used 15 vCPU-hours."]}}